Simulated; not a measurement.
{"step": "CHCHCHCHCCHC* → CCHCHCHCCHC* + H*", "face": "Rh(111)", "about": "Part of a network of reactions for the thermal atomic layer deposition of Rh on itself. The slab was cut from the crystal at rev-vdW-DF2's lattice (a = 3.811 Å), and is 6.6 Å thick, with its lowest 50% of atoms held. In rev-vdW-DF2's tests of this slab with Cl, CO and an adatom, a finer k-mesh than the energies' moved an energy of adsorption by up to 0.01 eV (0.6%), a wider cell (where the site was the same) by 0.04 eV (2.1%), and more held layers by 0.06 eV (3.0%), where the percentages are of those energies' mean size. The clean slab has no moment in rev-vdW-DF2, but r²SCAN+rVV10 has a magnetic state that is 3 meV an atom lower, which isn't used.", "method": "Plane-wave PAW DFT in our DFT code. rev-vdW-DF2 made the structures and vibrations, from starts that learned potentials proposed, and r²SCAN+rVV10, optB88-vdW and RPBE are single points on those structures. optB88-vdW is close kin to rev-vdW-DF2, so their agreement shows little, and RPBE has no dispersion, so it binds large fragments too weakly. A star marks what is adsorbed. Each fragment is alone in its cell on a clean face, where a film that grows is crowded and rough. Energies are electronic, with no zero-point energy unless they say so. The slab is Rh64, with its lowest 32 atoms held, in a cell of 1.01 nm² by 22.5 Å, with a dipole correction. Its k-mesh is 2×2 shifted for structures and 3×3 shifted for energies, which are extrapolated from a Gaussian smearing of 0.2 eV. Each energy had a search for lower electronic states. rev-vdW-DF2's also tested for a magnet, and the other methods have spin only where it found one. Wavenumbers are with the slab held still, so by the reduced mass the stretch of a bond to one of its atoms is too low, by up to about half where that atom is much the lighter. Reactants and products are each at their lowest found, and apart, from runs that aren't among those timed here. Atoms count as bonded within 1.22 times the sum of their covalent radii plus 0.1 Å, and hollows of different stacking aren't told apart.", "search": "The learned potential PET-MAD began 18 scans and 40 guesses with the bonds half made, and refined the lowest, which it also tried at 24 other places. Another learned potential climbed from 32 copies of the lowest tops. DFT tried 2 of the lowest paths, and a lower one may exist. Moves between sites and conformers are taken to be faster than the step. One calculator jumped between all these structures, which is the likely cause of any warning on its trajectory's energy.", "known_errors": ["Against 15 barriers of small molecules on Ru, Rh, Ir and NiAl, derived from measurements (three are those of functionals that match molecular beams, one of them RPBE), the mean absolute error was 0.41 eV (46% of the mean size) in rev-vdW-DF2, 0.50 (55%) in r²SCAN+rVV10, 0.35 (39%) in optB88-vdW and 0.16 (18%) in RPBE. On average rev-vdW-DF2 put the 7 from the gas 0.56 eV (77%) too low, the 5 splittings on the surface 0.29 eV (31%) too low and the 3 recombinations 0.28 eV (22%) too high. In rev-vdW-DF2, 29 differences between them of over 0.2 eV (0.87 on average) were 58% off, and 86% had the right sign. So rev-vdW-DF2 missed our pass mark (0.2 eV and 25%, with differences under 50% off and 85% right in sign). RPBE met it. Trends between faces are barely tested. No measured case had a halogen, a precursor or a large ligand, or was on Mo or a silicide.", "A random 162 steps were searched again on PET-MAD alone, about three times as hard and from another seed. In rev-vdW-DF2 its top was over 0.1 eV lower (about 14% of a typical barrier) in 24, and that much higher in 11. Only 10 of the lower ones were converged saddles that lead to the products, and those were at most 0.5 eV lower.", "As a test of the program alone, VASP made r²SCAN+rVV10 single points on the same structures for 1099 steps of smaller fragments without spin. Its barriers differed from our DFT code's by a mean 0.004 eV (0.6% of their mean size), and by at most 0.03."], "outcome": "The top is a saddle that was converged on DFT's forces, with a negative curvature along its mode. DFT relaxations from its two sides gave the structures before and after it. Those could stop at 0.05 eV/Å, so either may be a shelf and no true minimum.", "top_above_the_reactants_eV": {"rev-vdW-DF2": 0.43, "r²SCAN+rVV10": 0.35, "optB88-vdW": 0.51, "RPBE": 0.49, "range": "0.16 eV, 36% of their mean size (0.16 eV without RPBE)"}, "reaction_energy_eV": {"rev-vdW-DF2": -0.17, "r²SCAN+rVV10": -0.29, "optB88-vdW": -0.1, "RPBE": -0.12, "range": "0.19 eV, 112% of their mean size (0.19 eV without RPBE)", "signs": "agree"}, "rates": {"about": "By transition-state theory, at kT/h over the highest in free energy of the top and the two sides, with no tunnelling, diffusion or count of equivalent paths. Where two fragments meet, a constant is per site, and is to be multiplied by both coverages. The adsorbate's atoms vibrate harmonically on a rigid slab, with imaginary modes and those under 50 cm⁻¹ raised to that, which understates the entropy of what is loosely bound.", "°C": [200, 300, 400], "forward": {"rev-vdW-DF2_zero_point_change_to_the_top_eV": -0.12, "rev-vdW-DF2_prefactor_over_the_top_at_300_°C_per_s": "1.0e+13", "log10_rate_constant_per_s": {"rev-vdW-DF2": [9.6, 10.3, 10.8], "r²SCAN+rVV10": [10.4, 10.9, 11.3], "optB88-vdW": [8.8, 9.6, 10.2], "RPBE": [9.0, 9.7, 10.3], "range": [1.6, 1.3, 1.1], "range_without_RPBE": [1.6, 1.3, 1.1]}}, "backward": {"rev-vdW-DF2_zero_point_change_to_the_top_eV": -0.01, "rev-vdW-DF2_prefactor_over_the_top_at_300_°C_per_s": "1.0e+13", "log10_rate_constant_per_s": {"rev-vdW-DF2": [6.7, 7.8, 8.7], "r²SCAN+rVV10": [6.2, 7.5, 8.3], "optB88-vdW": [6.6, 7.8, 8.6], "RPBE": [6.6, 7.8, 8.6], "range": [0.5, 0.3, 0.4], "range_without_RPBE": [0.5, 0.3, 0.4]}}}, "in_rev-vdW-DF2": {"apart": {"CHCHCHCHCCHC*": "C to 3 Rh; C to 1 Rh (×4); C to 2 Rh (×2)", "CCHCHCHCCHC*": "C to 3 Rh (×2); C to 1 Rh (×4); C to 2 Rh", "H*": "H to 3 Rh"}, "along_the_path": {"before": {"eV_against_the_top_on_the_structures_mesh": -0.27, "parting_C11–H12_Å": 1.13, "bonded": "C to 3 Rh (×2); C to 1 Rh (×4); C to 2 Rh"}, "top": {"eV_against_the_top_on_the_structures_mesh": 0.0, "parting_C11–H12_Å": 1.55, "bonded": "C to 3 Rh (×2); C to 1 Rh (×4); C to 2 Rh; H to 1 Rh"}, "after": {"eV_against_the_top_on_the_structures_mesh": -0.6, "parting_C11–H12_Å": 3.17, "bonded": "C to 3 Rh (×2); C to 1 Rh (×4); C to 2 Rh; H to 3 Rh"}}, "at_the_top": {"bonds_to_the_slab_Å": {"C1–Rh(s)": [1.94, 1.95, 2.12], "C2–Rh(s)": [2.2], "C4–Rh(s)": [2.05, 2.18], "C5–Rh(s)": [2.17], "C7–Rh(s)": [2.39], "C9–Rh(s)": [2.16], "C11–Rh(s)": [1.98, 1.99, 2.07], "H12–Rh(s)": [1.64]}, "own_bonds_Å": {"C1–C2": 1.43, "C2–C4": 1.44, "C4–C5": 1.45, "C5–C7": 1.42, "C7–C9": 1.45, "C9–C11": 1.43}, "bader_charge_e": -0.76, "bader_charges_e": {"C1": -0.33, "C2": -0.05, "C4": -0.16, "C5": -0.07, "C7": -0.05, "C9": -0.05, "C11": -0.3}, "work_function_eV": {"clean": 5.43, "with_it": 4.47}, "d_band_centre_of_the_bonded_atoms_when_clean_eV": -1.77, "largest_move_of_a_slab_atom_Å": 0.24, "wavenumbers_cm-1": "772i 172 215 270 289 336 392 404 421 446 468 502 540 551 558 621 774 780 802 828 901 947 1051 1123 1156 1173 1187 1295 1338 1373 1415 1834 3010 3015 3046 3076", "structure_Å": "C1 0.00 0.00 1.23; C2 -1.05 -0.37 2.12; H3 -0.91 -1.09 2.93; C4 -2.37 0.07 1.73; C5 -3.54 -0.61 2.24; H6 -3.40 -1.55 2.80; C7 -4.82 0.01 2.32; H8 -5.61 -0.56 2.82; C9 -5.07 1.42 2.12; H10 -5.86 1.89 2.72; C11 -4.17 2.20 1.33; H12 -4.18 3.69 1.78; Rh(s) -1.46 -0.97 0.05; Rh(s) 1.30 -0.92 0.11; Rh(s) -0.07 1.53 0.04; Rh(s) -2.73 1.42 0.23; Rh(s) -4.22 -0.96 0.21; Rh(s) -5.56 1.42 0.02; Rh(s) -4.15 3.79 0.14"}}, "run_times": ["a search for a fragment's poses with the learned potential PET-MAD (76 atoms): 562 s on 16 vCPUs (AMD EPYC).", "a search for a step's saddles with the learned potential PET-MAD (76 atoms): 772 s on 16 vCPUs (AMD EPYC).", "rev-vdW-DF2 search for a saddle and its ends in our DFT code, with the learned potential PET-MAD choosing the steps, 2 runs (76 atoms): 591 to 685 s each on 16 vCPUs (Intel Xeon).", "rev-vdW-DF2 relaxation of a slab in our DFT code (64 atoms): 27 s on 16 vCPUs (AMD EPYC).", "rev-vdW-DF2 single point on a slab in our DFT code, with a search for lower electronic states, 3 runs (64 to 76 atoms): 21 to 283 s each on 16 vCPUs (AMD EPYC).", "r²SCAN+rVV10 single point on a slab in our DFT code, with a search for lower electronic states, 2 runs (64 to 76 atoms): 103 to 165 s each on 16 vCPUs (AMD EPYC).", "optB88-vdW single point on a slab in our DFT code, with a search for lower electronic states, 2 runs (64 to 76 atoms): 43 to 49 s each on 16 vCPUs (AMD EPYC).", "RPBE single point on a slab in our DFT code, with a search for lower electronic states, 2 runs (64 to 76 atoms): 26 to 37 s each on 16 vCPUs (AMD EPYC).", "searches for saddles and their ends with a learned potential, and not DFT (76 atoms): 16 s on one shared H100.", "rev-vdW-DF2 force constants of an adsorbate by finite differences in our DFT code, 2 runs (76 atoms): 454 to 506 s each on 16 vCPUs (AMD EPYC)."]}